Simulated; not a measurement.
{"formula": "Y2NiCuC", "space_group": "P4/mmm", "property": "plasma frequency and Fermi velocity", "method": {"name": "r²SCAN", "program": "The DFT code and BoltzTraP2 26.3.1", "known_error": "In our tests on 28 metals, its plasma frequencies missed the measured ones by 13% in the median and were mostly too high, most of all in the magnets Fe and FeSn, at 1.7 and 2.6 times the measured."}, "notes": ["BoltzTraP2 interpolated the bands from 225 irreducible k-points. The sums over the Fermi surface are at 300 K, without spin–orbit coupling. The plasma frequency is Drude's, unscreened. All electrons are taken to have one mean free path λ, which isn't calculated. Correlations that make electrons heavier are left out."], "structure": {"cell": {"a": 4.943, "c": 3.612}, "sites": [["Y", "2e", 0, 0.5, 0.5], ["Ni", "1a", 0, 0, 0], ["Cu", "1c", 0.5, 0.5, 0], ["C", "1b", 0, 0, 0.5]], "relaxed_in": "r²SCAN", "starting_structure": "a calculated one from the Alexandria database"}, "values": {"plasma_frequency_eV": 4.5, "rms_fermi_velocity_1e5_m_per_s": 4.87, "resistivity_times_mean_free_path_1e-16_ohm_m2": 12.4, "lowest_plasma_frequency_eV": 3.84, "highest_plasma_frequency_eV": 5.59, "resistivity_times_mean_free_path_along_best_axis_1e-16_ohm_m2": 8.26, "resistivity_times_mean_free_path_along_worst_axis_1e-16_ohm_m2": 16.6}, "ground_state": {"method": "r²SCAN", "program": "dft", "energy_above_hull_meV_per_atom": 57, "magnetic_order": "none"}, "notes_on_the_results": {"notes": ["The plasma frequency is 3.84 eV in the ab plane and 5.59 along c, with a root mean square of 4.50. On their own k-mesh, these sums have 0.58 states per eV and atom at the Fermi level.", "The resistivity times λ is 16.6 × 10⁻¹⁶ Ω m² in the ab plane and 8.26 along c, with a harmonic mean of 12.4."]}, "run_times": {"this_property": ["r²SCAN single point with band energies, 3 runs (5 atoms, 504 k-points): from 11 s (bands at 90 k-points) to 16 s (bands at 320 k-points) on 4 vCPUs (AMD EPYC), summing to 38 s.", "BoltzTraP2, band interpolation and Boltzmann transport, 2 runs (5 atoms, 5 bands): 4 s (90 irreducible k-points) and 5 s (225 irreducible k-points) on 4 vCPUs (AMD EPYC).", "Together these used 3.1 vCPU-minutes."]}}